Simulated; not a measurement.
{"formula": "RaTl3", "space_group": "P6_3/mmc", "property": "optical response and colour of a metal", "method": {"name": "r²SCAN", "program": "dft", "known_error": "In our tests on 21 metals, its reflectance near 633 nm missed the measured one by 4 percentage points in the median, but by 19 to 28 in copper, TiN and AuAl₂, and in an earlier test by 38 in VN."}, "notes": ["The spectrum is that of independent particles, without local fields or spin–orbit coupling. The free electrons' damping isn't calculated, but taken as 0.1 eV. The transitions between bands are smeared by 0.1 eV, and their lifetimes, which would smooth peaks and dips, are left out.", "A reflectance is a flat surface's at normal incidence, and the colour is that of its mirror reflection in daylight. They and ε are means over polarisations. The film is free-standing and has that mean ε, and the sunlight is AM1.5G. The sphere is far smaller than the wavelength, and a value for a range is a mean over photon energy.", "The lowest plasmon is taken as the first energy at which ε₁ rises through zero with an ε₂ under 2, or under 5 if that zero is sharp. The strongest peak of energy loss can lie far higher. Over 8 eV ε₁ often grazes zero, so the plasmon can be many eV wide, and another zero could have counted. Its energy hasn't been tested against measurement.", "The remaining notes are on the crystal's structure and ground state.", "Rough estimates, from structures that learned potentials relaxed, put some other structures of this formula higher, and DFT didn't calculate them.", "Nearly all the compounds of Ra from which the hull is built are copies of like elements' compounds, so a missing competing phase is likelier than usual."], "values": {"unscreened_plasma_energy_of_free_electrons_eV": 3.67, "least_unscreened_plasma_energy_over_polarisations_eV": 2.73, "polarisation_of_plasmon_and_onset": "along c", "lowest_plasmon_eV": 8.93, "interband_onset_eV": null, "reflectance_percent": {"450 nm": 63, "550 nm": 65, "633 nm": 62, "650 nm": 62}, "permittivity_at_633_nm": {"ε1": -5.2, "ε2": 20}, "interband_ε2": {"0.5 eV": 33, "0.75 eV": 45, "1 eV": 34, "1.25 eV": 25, "1.5 eV": 32, "2 eV": 20, "3 eV": 8.1, "5 eV": 4.8}, "plasmonic_quality_−ε1/ε2_at_633_nm": 0.27, "colour_CIELAB": {"L*": 84, "a*": -1, "b*": 2, "C*": 2}, "sunlight_absorbed_by_an_opaque_piece_percent": 38, "daylight_through_a_10_nm_film_percent": 24, "width_of_hyperbolic_range_eV": 0.0, "absorption_of_a_small_sphere_in_water_um2_per_um3": {"400 to 700 nm": 17, "700 to 1350 nm": 4.0}, "mean_interband_ε2_from_800_to_2500_nm": 33}, "structure": {"cell": {"a": 7.972, "c": 5.188}, "sites": [["Ra", "2c", "1/3", "2/3", 0.25], ["Tl", "6h", 0.8581, 0.7162, 0.25]], "relaxed_in": "r²SCAN", "starting_structure": "a guess, made by putting other elements into another crystal's structure, with its cell estimated from like compounds, by learned potentials and a fit to DFT's volumes"}, "ground_state": {"method": "r²SCAN", "program": "dft", "energy_above_hull_meV_per_atom": 12, "magnetic_order": "none"}, "notes_on_the_results": {"notes": ["The free electrons' plasma energy is 3.67 eV (2.7 across c and 5.0 along c). The plasmon is given for light polarised along c, where the crystal conducts best. That polarisation's ε₁ first rises through zero at 0.62 eV, but with an ε₂ of 72 that is too damped to count as a plasmon. The lowest zero that is sharp, or has little loss, is the plasmon at 8.93 eV.", "Up to 8 eV, the mean ε₂ of the transitions between bands has local peaks of 47 at 0.8 eV and 6.1 at 4.6 eV. For light polarised along c, the ε₂ of the transitions between bands is already over 1 at 0.3 eV, the lowest energy that is looked at, so no onset is given. A clear window, in which it stays under 1 just above the plasmon, is looked for only where the plasmon lies under 5 eV.", "At 633 nm, by axis, ε is 3.3 + 22i across c and −22 + 15i along c. Depending on the polarisation, it reflects 53% across c and 81% along c, a contrast of 28 points.", "Between 0.5 and 5 eV, a small sphere of it in water absorbs with its most prominent peak at 4.12 eV, where its cross-section for each volume is 95 μm² per μm³ and ε is −3.4 + 3.0i for the polarisation that absorbs most. By 5 eV that cross-section has risen further, to 125. The sphere's plasmon needs ε₁ near −3.5 and a small ε₂.", "From 0.75 eV to 2.07 eV, ε₁ is negative for one polarisation and positive for another, and that is the widest of several such stretches. But to count as hyperbolic it has to be larger in size than ε₂ in both, and no such range is 0.05 eV wide. Within that stretch it comes nearest at 1.16 eV, where ε is 12 + 20i across c and −38 + 40i along c."]}, "run_times": {"this_property": ["r²SCAN single point with independent-particle optics (8 atoms, 324 k-points, 86 empty bands, k·p interpolation between the k-points): 62 min on 4 vCPUs (Intel Xeon)."]}}